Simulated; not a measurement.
{"formula": "FeAl", "space_group": "Pm-3m", "property": "the elastic constants, and the bulk, shear and Young's moduli", "method": {"name": "small strains, starting from the crystal as relaxed in BLYP", "program": "our DFT code", "run_in": "BLYP", "as_run": ["Our DFT code strained the relaxed crystal, in BLYP."], "in_general": "The cell is strained slightly along each independent direction, its atoms are relaxed, and the elastic constants are read from the stresses, in the ground state's own method and magnetic order. The moduli are Hill's means for a dense polycrystal at 0 K. They say how a perfect crystal gives at first, and nothing of when it yields or breaks. Our DFT code, VASP or ABINIT gives the forces and stresses, and our own scripts fit the constants to them. Outside our DFT code they also relax the atoms, and they correct VASP's stress for its cutoff."}, "notes": ["Our DFT code strained the relaxed crystal, in BLYP."], "structure": {"cell": {"a": 2.899}, "sites": [["Fe", "1a", 0, 0, 0], ["Al", "1b", 0.5, 0.5, 0.5]], "relaxed_in": "BLYP", "starting_structure": "a measured one from the Crystallography Open Database"}, "values": {"bulk_modulus_in_GPa": 162, "shear_modulus_in_GPa": 83, "Young's_modulus_in_GPa": 213}, "notes_on_the_results": {"notes": ["Elastic constants in GPa (atoms relaxed under strains of about 2%): C₁₁ = 230, C₁₂ = 128, C₄₄ = 115.", "A polycrystal, by Hill's mean: bulk modulus 162 GPa, shear modulus 83.0 GPa, Young's modulus 213 GPa, Poisson's ratio 0.28."]}, "run_times": {"this_calculation": ["Our DFT code, BLYP relaxation in a fixed cell for the elastic constants, 2 runs (2 atoms, 28×28×28 k-mesh, spin-polarised, 1 step): 11 to 24 s each on 16 vCPUs (AMD EPYC).", "Our DFT code, BLYP relaxation in a fixed cell for the elastic constants (2 atoms, 28×28×28 k-mesh, spin-polarised, 1 step): 7 s on 4 vCPUs (AMD EPYC).", "Together these used 9.8 vCPU-minutes."]}}